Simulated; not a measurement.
{"formula": "Th2Co7", "space_group": "P6_3/mmc", "property": "relaxed structure and formation energy", "method": {"name": "r²SCAN", "program": "our DFT code", "known_error": "On magnetic metals in our tests, it missed measured formation enthalpies by 0.08 eV per atom and volumes by 2% on average. Its competing phases and elements may have used any of our builds. Put on one zero, their energies agreed within 0.13 meV per atom in nine of ten, but about one magnetic run in fifty ended in another state."}, "notes": ["A learned potential took the relaxation's first steps, and DFT finished it. No distortion of lower symmetry was looked for, except any that an order of spins or orbitals brings, so the crystal may be unstable against one.", "The values with spin–orbit coupling rest on a further run, with no atom moved and the spins started along c. All the others leave it out. In our tests on ThN and ThTe, the coupling raised the formation energy by 0.01 eV per atom in our DFT code, but by 0.06 and 0.03 in VASP.", "The hull is built from a list of measured and predicted phases of these elements, in the same method. Most of those were relaxed by a learned potential and then loosely by DFT, which in a few left the potential's cell as it was.", "In our tests the cohesive energies of 22 transition metals missed by 0.4 eV per atom on average, and a compound carries its elements' errors in proportion.", "In our tests the cohesive energies of Th to Cm missed by up to 1 eV per atom.", "The states at the Fermi level are averaged over about 0.1 eV.", "A label such as Th1 counts that element's sites, in the structure's order.", "The formation energy is relative to fcc Th and ferromagnetic fcc Co (lower in r²SCAN than its usual form).", "r²SCAN puts the magnetic metals Cr, Fe and Co too low in energy beside many of their compounds, so one that has been made can seem unstable, most of all where that element is among its competing phases. In our tests, the formation energies of CoSb, Co₂P, Zr₂Co, HfCo₂, FeGe, FeSi and Cr₃Si lay about 0.1 to 0.2 eV per atom above measured ones, but those of Pt's alloys with Cr or Fe (CrPt₃, FePt, FePt₃ and Fe₃Pt) lay about as far below.", "Thorium has no stable isotope, so this crystal is radioactive.", "r²SCAN can give a metal moments that are too large, or that the real one lacks, and can choose the wrong order."], "caution": "Some of these results are doubtful; see the notes after them.", "structure": {"cell": {"a": 4.915, "c": 25.343}, "sites": [["Th", "4f", "1/3", "2/3", 0.0311], ["Th", "4f", "1/3", "2/3", 0.1756], ["Co", "2a", 0, 0, 0], ["Co", "4e", 0, 0, 0.1681], ["Co", "4f", "1/3", "2/3", 0.6672], ["Co", "6h", 0.8334, 0.6668, 0.25], ["Co", "12k", 0.1658, 0.3316, 0.5891]], "relaxed_in": "r²SCAN", "before_relaxation": {"source": "a calculated one from the Materials Project", "space_group": "P6_3/mmc", "cell": {"a": 4.97, "c": 24.898}, "sites": [["Th", "4f", "1/3", "2/3", 0.0312], ["Th", "4f", "1/3", "2/3", 0.1754], ["Co", "2a", 0, 0, 0], ["Co", "4e", 0, 0, 0.1689], ["Co", "4f", "1/3", "2/3", 0.6681], ["Co", "6h", 0.8332, 0.6664, 0.25], ["Co", "12k", 0.1656, 0.3312, 0.5883]]}}, "values": {"formation_energy_eV_per_atom": -0.036, "energy_above_hull_meV_per_atom": 53, "cohesive_energy_eV_per_atom": 5.03, "band_gap_eV": 0.0, "states_at_fermi_level_per_eV_per_atom": 0.98, "unenhanced_sommerfeld_coefficient_mJ_per_K2_per_mol_of_atoms": 2.31, "density_g_per_cm3": 10.98, "volume_Å3_per_atom": 14.73, "magnetic_order": "ferromagnetic", "kind_of_order_is_decided_in_this_method": false, "net_moment_μB_per_formula_unit": 8.15, "formation_energy_with_spin_orbit_eV_per_atom": -0.051, "band_gap_with_spin_orbit_eV": 0.0, "states_at_fermi_level_with_spin_orbit_per_eV_per_atom": 1.03, "dimensions_of_bonding": 3, "is_polar": false, "nearest_neighbours_Å": {"Co–Co": 2.44, "Th–Co": 2.84}, "neighbours": {"Th1": "12 Co (6 at 2.86, 3 at 2.95 and 3 at 3.36 Å) and 4 Th (3 at 3.25 and 1 at 3.66 Å)", "Th2": "18 Co at 2.84 to 3.29 Å and 2 Th at 3.66 and 3.77 Å", "Co1": "6 Co at 2.66 Å and 6 Th at 2.95 Å [distorted icosahedron]", "Co2": "9 Co (3 at 2.45, 3 at 2.51 and 3 at 2.84 Å) and 3 Th at 2.84 Å", "Co3": "9 Co (3 at 2.44, 3 at 2.53 and 3 at 2.84 Å) and 3 Th at 2.85 Å", "Co4": "8 Co (4 at 2.46, 2 at 2.51 and 2 at 2.53 Å) and 4 Th at 3.10 Å [icosahedron]", "Co5": "7 Co at 2.44 to 2.66 Å and 5 Th (2 at 2.86, 2 at 3.29 and 1 at 3.36 Å) [icosahedron]"}, "lowest_mixture_of_other_formulas": [{"formula": "Th2Co17", "space_group": "R-3m", "share_of_atoms": 0.704, "formation_energy_eV_per_atom": -0.056, "structure_is_from": "the Materials Project"}, {"formula": "ThCo", "space_group": "Cmcm", "share_of_atoms": 0.296, "formation_energy_eV_per_atom": -0.168, "structure_is_from": "the Materials Project"}], "energy_above_that_mixture_meV_per_atom": 53}, "measured": ["Measured at an unlisted temperature: a = 5.030 Å and c = 24.620 Å (Buschow, Acta Crystallographica B 26, 1389, 1970; COD 2106137). The relaxed volume is 1.7% smaller. Only the cell is compared, since that entry's coordinates are uncertain.", "Measured: volume 14.98 Å³/atom (diffraction)."], "notes_on_the_results": {"notes": ["Another structure of this formula, one from the Materials Project in space group R-3m, is level with the crystal, and has nearly the same volume.", "The relaxed crystal is itself among the listed phases, one from the Materials Project, and the Materials Project or the COD lists a sample in its space group.", "The magnetic order is undecided, since the lowest states are too close to rank with confidence."]}, "run_times": {"relaxation_and_ground_state": ["The learned potential PET-OMat, first guess at the structure, which DFT may not use (36 atoms): 8 s on 4 vCPUs (AMD EPYC).", "Our DFT code, r²SCAN single point (36 atoms, 25 k-points, spin-polarised): 57 s on 4 vCPUs (Intel Xeon).", "Our DFT code, r²SCAN single point, 24 runs: from 10 s (36 atoms, 128 k-points, light settings) to 26 min (72 atoms, 64 k-points, spin-polarised, light settings) on 16 vCPUs, summing to 62 min.", "Our DFT code, r²SCAN relaxation, 5 runs (spin-polarised): from 72 s (36 atoms, 128 k-points, 2 steps) to 14 min (72 atoms, 48 k-points, 10 steps) on 16 vCPUs (Intel Xeon), summing to 23 min.", "Our DFT code, r²SCAN relaxation (36 atoms, 128 k-points, spin-polarised, 9 steps): 45 min on 16 vCPUs (Intel Xeon).", "Our DFT code, r²SCAN single point (36 atoms, 200 k-points, spin-polarised): 11 min on 16 vCPUs (Intel Xeon).", "Our DFT code, r²SCAN single point with band energies (36 atoms, 200 k-points, bands at 66 k-points, spin-polarised): 66 s on 16 vCPUs (AMD EPYC).", "Our DFT code, r²SCAN single point with density of states (36 atoms, 72 k-points, 576-point k-mesh for the density of states, spin-polarised): 3.3 min on 16 vCPUs (Intel Xeon).", "Our DFT code, r²SCAN+SOC single point with density of states (36 atoms, 72 k-points, 576-point k-mesh for the density of states): 2.7 min on 16 vCPUs (AMD EPYC).", "Together these used 40 vCPU-hours."]}}